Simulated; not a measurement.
{"formula": "TeO2", "space_group": "P4_12_12", "property": "the electronic and static permittivities, Born charges and optical vibrations at Γ", "method": {"name": "the dielectric response, starting from the crystal as relaxed in BLYP", "program": "our DFT code", "run_in": "BLYP", "as_run": ["Our DFT code calculated the response to a field and the vibrations at Γ by perturbation theory in BLYP, for the relaxed crystal."], "by_quantity": ["birefringence: BLYP, of the electrons alone, at long wavelengths; in size", "refractive index: BLYP, of the electrons alone, at long wavelengths"], "in_general": "Perturbation theory gives the electronic permittivity and, except in most magnets, the Born charges. Where it can't take the ground state's functional, another stands in. Harmonic vibrations give the ions' part. Against measurements, r²SCAN's electronic permittivity was typically 5% off (HSE06's 2%), at worst 31% high or 66% low, and the top frequency 3%. Across 120 crystals, r²SCAN's static permittivity was typically 4% off below 20, and 21% above. Our DFT code gives the electrons' response and force constants. A repeat uses VASP. Our own scripts take slopes where runs give only forces or Berry phases, impose symmetry and sum rules, find the modes, and apply Gonze and Lee's formulas."}, "notes": ["Our DFT code calculated the response to a field and the vibrations at Γ by perturbation theory in BLYP, for the relaxed crystal."], "structure": {"cell": {"a": 5.152, "c": 7.812}, "sites": [["Te", "4a", 0.0453, 0.0453, 0], ["O", "8b", 0.1507, 0.2591, 0.1872]], "relaxed_in": "BLYP", "starting_structure": "a measured one from the Crystallography Open Database"}, "values": {"electronic_permittivity": 5.13, "static_permittivity": 25.2, "refractive_index": 2.265, "birefringence": 0.131, "lowest_optical_vibration_at_Γ_in_cm⁻¹": 52, "highest_vibration_at_Γ_without_the_longitudinal_shift_in_cm⁻¹": 713, "highest_vibration_at_Γ_with_the_longitudinal_shift_in_cm⁻¹": 727}, "notes_on_the_results": {"notes": ["Electronic permittivity ε∞, with the ions held: 4.93 in the plane of a and b and 5.53 along c, with a mean of 5.13. Well below the gap and above the vibrations, the mean gives a refractive index of 2.265, and the birefringence is 0.131, with the higher index for a field along c.", "Born charges in e, as means over directions: Te +4.63 (principal values +2.72, +4.52 and +6.64), O −2.31 (principal values −4.46, −1.53 and −0.95).", "Static permittivity, with the ions free and the cell held: 20.4 in the plane of a and b and 34.8 along c, with a mean of 25.2. Of the 20.1 that the ions add to the mean, 7.14 comes from the vibration at 65 cm⁻¹ (kinetic energy 84% Te and 16% O) and 5.69 from that at 157 cm⁻¹ (57% Te and 43% O). The polar vibrations' mean frequency, weighted by what each adds and taken over inverse squares, is 100 cm⁻¹.", "Optical vibrations at Γ, without the longitudinal shift, run from 52 to 713 cm⁻¹, and number 33. The lowest one's kinetic energy is 65% Te and 35% O, and the highest one's 94% O. With the field that a long polar wave brings, the highest frequency in any direction is 727 cm⁻¹."]}, "run_times": {"this_calculation": ["Our DFT code, BLYP DFPT Γ-point phonons, permittivity and Born charges with their ground state (12 atoms, 72 k-points, 96-point k-mesh for the field's response in a reduced basis): 3.0 min on 16 vCPUs (Intel Xeon)."]}}